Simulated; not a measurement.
{"formula": "Mo3Zn2N", "space_group": "P4_132", "property": "orbital make-up of the electronic states", "method": {"name": "r²SCAN, with Löwdin's projections of the states", "program": "our DFT code", "known_error": "In our tests on 61 crystals, our DFT code and VASP agreed within 0.05 eV on a centre and 1 point on a share nine times in ten, but another choice of orbitals often changes a share by 10 to 60% of itself, and typically moves a centre by 0.1 eV, or by 0.3 for an early metal's d and 0.7 for a metal's p."}, "notes": ["Our DFT code projects the states on free atoms' orbitals, made orthogonal by Löwdin's method, and our own script averages over energy, so counts and shares are approximate.", "A shell's centre is the mean energy of the middle 80% of its filled states, over all its element's atoms, and its marks are the means around their 10% and 90% points. Its count includes its share of the bonds, so a formally empty shell has one too.", "What a shell has below the lowest energy that is counted, as in the 2s bands of N, O and F, is left out, so its count can be short.", "In our tests against measurement (in arXiv:1505.05245 and arXiv:2007.11150), r²SCAN put the d states of Zn and Cd 1.6 to 3.2 eV too high.", "Energies are from the Fermi level, and states are counted down to −12 eV, or −17 for Zn 3d. A shell may have gaps between its marks, so its centre is a mean and needn't be a level. Weight in a distant band can pull a mark far out, and the centre too.", "Densities of states are of both spins, and are converged to about 5%, except beside narrow peaks and in dips. Those at the Fermi level are averaged over about 0.1 eV, so beside a steep edge they take in its tail.", "The rest of the states lies in shells that aren't named, such as most elements' outer s, or in no orbital, as between the atoms. Most metals' empty p shells aren't projected on, so their neighbours' counts and shares take in part of that weight."], "values": {"filled_shells": {"Mo 4d": {"electrons_per_atom": 5.3, "centre_eV": -3.12, "lower_mark_eV": -7.1, "upper_mark_eV": -0.7}, "Zn 3d": {"electrons_per_atom": 9.9, "centre_eV": -7.84, "lower_mark_eV": -8.3, "upper_mark_eV": -7.1}, "N 2p": {"electrons_per_atom": 4.0, "centre_eV": -6.67, "lower_mark_eV": -8.3, "upper_mark_eV": -4.0}}, "states_at_the_fermi_level_per_eV_per_atom": 0.54, "mean_states_per_eV_per_atom_in_ranges_from_the_fermi_level": {"−1.5 to 0 eV": 0.4, "−0.3 to 0 eV": 0.48, "0 to 0.3 eV": 0.62, "0 to 1.5 eV": 0.81}, "shares_at_the_fermi_level_percent": {"Mo 4d": 87, "N 2p": 2, "Zn 3d": 1, "the rest": 10}, "states_at_the_fermi_level_per_eV_per_atom_of_its_element": {"Mo 4d": 0.93, "Zn 3d": 0.022, "N 2p": 0.075}}, "structure": {"cell": {"a": 6.771}, "sites": [["Mo", "12d", 0.125, 0.2061, 0.4561], ["Zn", "8c", 0.0699, 0.0699, 0.0699], ["N", "4a", 0.375, 0.375, 0.375]], "relaxed_in": "r²SCAN", "starting_structure": "a calculated one from the Alexandria database"}, "ground_state": {"method": "r²SCAN", "program": "our DFT code", "energy_above_hull_meV_per_atom": 33, "magnetic_order": "none"}, "notes_on_the_results": {"notes": ["Within 1.5 eV of the Fermi level the density of states, per eV and atom and averaged over about 0.1 eV, is highest (1.07) at +0.75 eV. It stays above half of that from +0.08 to +1.38 eV. Within 1.5 eV of the Fermi level it is lowest (0.24) at −1.25 eV."]}, "run_times": {"this_property": ["Our DFT code, r²SCAN single point with density of states (24 atoms, 6×6×6 k-mesh, 10×10×10 k-mesh for the density of states): 64 s on 16 vCPUs (AMD EPYC)."]}}